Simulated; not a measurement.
{"formula": "CrTi3Te6", "space_group": "R-3", "property": "plasma frequency and Fermi velocity", "method": {"name": "r²SCAN", "program": "The DFT code and BoltzTraP2 26.3.1", "known_error": "In our tests on 28 metals, its plasma frequencies missed the measured ones by 13% in the median and were mostly too high, most of all in the magnets Fe and FeSn, at 1.7 and 2.6 times the measured."}, "notes": ["BoltzTraP2 interpolated the bands from 1074 irreducible k-points. The sums over the Fermi surface are at 300 K, without spin–orbit coupling. The plasma frequency is Drude's, unscreened. All electrons are taken to have one mean free path λ, which isn't calculated. Correlations that make electrons heavier are left out.", "These are the figures of the magnetic order that is given, and can change much with that order.", "The remaining notes are on the crystal's structure and ground state.", "r²SCAN can give a metal moments that are too large, or that the real one lacks, and can choose the wrong order."], "caution": "The crystal's structure or ground state is in some doubt; see the notes after the results.", "values": {"plasma_frequency_eV": 1.4, "rms_fermi_velocity_1e5_m_per_s": 1.81, "resistivity_times_mean_free_path_1e-16_ohm_m2": 49.0, "lowest_plasma_frequency_eV": 0.95, "highest_plasma_frequency_eV": 1.58, "resistivity_times_mean_free_path_along_best_axis_1e-16_ohm_m2": 38.8, "resistivity_times_mean_free_path_along_worst_axis_1e-16_ohm_m2": 103, "spin_polarisation_of_current_percent": 97}, "structure": {"cell": {"a": 6.753, "c": 19.907}, "sites": [["Cr", "3a", 0, 0, 0], ["Ti", "3b", 0, 0, 0.5], ["Ti", "6c", 0, 0, 0.1663], ["Te", "18f", -0.0008, 0.3359, 0.9175]], "relaxed_in": "r²SCAN", "starting_structure": "a calculated one from the Open Quantum Materials Database"}, "ground_state": {"method": "r²SCAN", "program": "dft", "energy_above_hull_meV_per_atom": 12, "magnetic_order": "ferromagnetic"}, "notes_on_the_results": {"notes": ["The plasma frequency is 1.58 eV in the ab plane and 0.95 along c, with a root mean square of 1.40.", "The resistivity times λ is 38.8 × 10⁻¹⁶ Ω m² in the ab plane and 103 along c, with a harmonic mean of 49.0.", "The mean plasma frequency is 1.39 eV for the majority spin and 0.16 eV for the minority spin, which add in squares. In these sums the two spins have 0.60 and 0.00 states per eV and atom. With one relaxation time, the current's spin polarisation is 97%, in favour of the majority spin.", "The remaining notes are on the crystal's structure and ground state.", "The Cr and Ti ions lie on a symmetry axis and, by a rough count from the net moment, may have their d level partly filled. Uniform strains that split it led to no clearly lower state, but no run started from a Jahn–Teller distortion that alternates from ion to ion. So r²SCAN could have missed a gap that needs such a distortion, or an order of the orbitals or charges."]}, "run_times": {"this_property": ["r²SCAN single point with band energies, 8 runs (10 atoms, 8×8×8 k-mesh, spin-polarised): from 27 s (bands at 320 k-points) to 65 s (bands at 537 k-points) on 16 vCPUs (AMD EPYC), summing to 6.1 min.", "BoltzTraP2, band interpolation and Boltzmann transport, 4 runs (10 atoms): from 3 s (14 bands, 56 irreducible k-points) to 7 s (15 bands, 1,074 irreducible k-points) on 4 vCPUs (AMD EPYC), summing to 18 s.", "Together these used 99 vCPU-minutes."]}}